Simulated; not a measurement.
{"formula": "Y3Mg3PdAg2", "space_group": "P-62m", "property": "relaxed structure and formation energy", "method": {"name": "r²SCAN", "program": "dft", "known_error": "On alloys and other crystals with few anions or none in our tests, it missed measured formation enthalpies by 0.05 eV per atom and volumes by 1.5% on average. Its competing phases and elements may have used any of our builds. Put on one zero, their energies agreed within 0.13 meV per atom in nine of ten, but about one magnetic run in fifty ended in another state."}, "notes": ["A learned potential took the relaxation's first steps, and DFT finished it. No distortion of lower symmetry was looked for, except any that an order of spins or orbitals brings, so the crystal may be unstable against one.", "The hull is built from a list of measured and predicted phases of these elements, in the same method. Most of those were relaxed by a learned potential and then loosely by DFT, which in a few left the potential's cell as it was.", "In our tests the cohesive energies of 22 transition metals missed by 0.4 eV per atom on average, and a compound carries its elements' errors in proportion.", "The states at the Fermi level are averaged over about 0.1 eV.", "The formation energy is relative to hcp Y (ferromagnetic in r²SCAN, unlike the real metal; the moments lower that metal by about 40 meV per Y atom), hcp Mg, fcc Pd (ferromagnetic in r²SCAN, unlike the real metal; the moments lower that metal by about 10 meV per Pd atom) and fcc Ag.", "Our list of phases has no other structure of this formula, so none was compared."], "structure": {"cell": {"a": 7.563, "c": 4.167}, "sites": [["Y", "3f", 0.4061, 0, 0], ["Mg", "3g", 0.7617, 0, 0.5], ["Pd", "1a", 0, 0, 0], ["Ag", "2d", "1/3", "2/3", 0.5]], "relaxed_in": "r²SCAN", "before_relaxation": {"source": "a calculated one from the Open Quantum Materials Database", "space_group": "P-62m", "cell": {"a": 7.556, "c": 4.142}, "sites": [["Y", "3f", 0.4065, 0, 0], ["Mg", "3g", 0.7606, 0, 0.5], ["Pd", "1a", 0, 0, 0], ["Ag", "2d", "1/3", "2/3", 0.5]]}}, "values": {"formation_energy_eV_per_atom": -0.407, "energy_above_hull_meV_per_atom": 12, "cohesive_energy_eV_per_atom": 3.44, "band_gap_eV": 0.0, "states_at_fermi_level_per_eV_per_atom": 0.97, "unenhanced_sommerfeld_coefficient_mJ_per_K2_per_mol_of_atoms": 2.28, "density_g_per_cm3": 5.32, "volume_Å3_per_atom": 22.93, "magnetic_order": "none", "dimensions_of_bonding": 3, "is_polar": false, "nearest_neighbours_Å": {"Mg–Pd": 2.75, "Mg–Ag": 2.95, "Y–Pd": 3.07}, "neighbours": {"Y": "1 Pd at 3.07 Å, 4 Ag at 3.10 Å and 6 Mg (4 at 3.39 and 2 at 3.40 Å)", "Mg": "2 Pd at 2.75 Å, 2 Ag at 2.95 Å, 2 Mg at 3.12 Å and 6 Y (4 at 3.39 and 2 at 3.40 Å)", "Pd": "6 Mg at 2.75 Å and 3 Y at 3.07 Å", "Ag": "3 Mg at 2.95 Å and 6 Y at 3.10 Å"}, "shortest_distances_of_other_pairs_Å": {"Y–Y": 3.98}, "lowest_mixture_of_other_formulas": [{"formula": "YMgAg", "space_group": "P-62m", "share_of_atoms": 0.667, "formation_energy_eV_per_atom": -0.284, "structure_is_from": "the Materials Project"}, {"formula": "YMgPd", "space_group": "P-62m", "share_of_atoms": 0.333, "formation_energy_eV_per_atom": -0.688, "structure_is_from": "the Materials Project"}], "energy_above_that_mixture_meV_per_atom": 12}, "notes_on_the_results": {"notes": ["No lower state came from starting with parallel or opposed spins."]}, "run_times": {"relaxation_and_ground_state": ["The learned potential PET-MAD, first guess at the structure, which DFT may not use (9 atoms): 13 s on 4 vCPUs (AMD EPYC).", "r²SCAN single point, 10 runs (9 atoms): from 8 s (225 k-points, light settings) to 39 s (225 k-points, spin-polarised, light settings) on 4 vCPUs (AMD EPYC), summing to 3.4 min.", "r²SCAN single point, 4 runs (18 atoms, spin-polarised, light settings): from 14 s (5×5×5 k-mesh) to 42 s (162 k-points) on 16 vCPUs (AMD EPYC), summing to 2.0 min.", "r²SCAN relaxation (9 atoms, 225 k-points, 4 steps): 18 s on 4 vCPUs (AMD EPYC).", "r²SCAN single point with band energies (9 atoms, 270 k-points, bands at 120 k-points): 11 s on 16 vCPUs (AMD EPYC).", "Together these used 51 vCPU-minutes."]}}